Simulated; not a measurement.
{"formula": "K2AgAs", "space_group": "Cmcm", "property": "Seebeck coefficient against doping and temperature", "of": {"carriers": "holes"}, "method": {"name": "Boltzmann equation at a constant relaxation time, on r²SCAN's bands with spin–orbit coupling and without rVV10", "program": "The DFT code and BoltzTraP2 26.3.1", "known_error": "In our only tests with gaps over 1 eV in r²SCAN, on three oxides and TiCoSb, whose gaps reach 2.2 eV, it fell short of all 14 measured coefficients, typically by a third."}, "notes": ["BoltzTraP2 interpolated the bands from 235 k-points that symmetry leaves distinct, and misses further points near the edges by about 1 meV.", "Each mass is that of one parabolic band with as many holes and the same conductivity or Seebeck coefficient.", "The values without an axis are for grains of all orientations side by side.", "While one sign of carrier conducts, the coefficient depends on how the relaxation time changes with energy, and not on its length. The second set of values has scattering in proportion to the density of states, which in doped crystals missed measurements by more, nearly always falling short, and sometimes had the wrong sign.", "Doping only moves the Fermi level in the static crystal's bands, which is crude at 10²¹ per cm³. Phonon drag and polarons are left out, and whether the crystal can be so doped or so heated isn't calculated.", "The remaining notes are on the crystal's structure and ground state.", "The gap in r²SCAN+rVV10 is typically 20 to 30% too narrow, by our tests."], "caution": "Some of these results are doubtful; see the notes after them.", "structure": {"cell": {"a": 9.894, "b": 7.873, "c": 5.949}, "sites": [["K", "8g", 0.1713, 0.3577, 0.25], ["Ag", "4a", 0, 0, 0], ["As", "4c", 0, 0.7391, 0.25]], "relaxed_in": "r²SCAN+rVV10", "starting_structure": "a measured one from the Crystallography Open Database"}, "values": {"net_doping_per_cm3": [1e+18, 1e+19, 1e+20, 1e+21], "seebeck_coefficient_microvolt_per_K": {"300 K": [665, 468, 282, 130], "600 K": [768, 570, 373, 183], "900 K": [807, 617, 419, 225]}, "seebeck_coefficient_with_scattering_by_density_of_states_microvolt_per_K": {"300 K": [546, 350, 166, 65], "600 K": [688, 490, 297, 138], "900 K": [633, 569, 374, 197]}, "seebeck_coefficient_by_axis_microvolt_per_K": {"a": {"300 K": [609, 412, 226, 95], "600 K": [734, 536, 341, 165], "900 K": [784, 595, 398, 209]}, "b": {"300 K": [686, 488, 300, 132], "600 K": [760, 562, 364, 165], "900 K": [798, 603, 405, 209]}, "c": {"300 K": [679, 482, 294, 138], "600 K": [787, 589, 392, 202], "900 K": [820, 632, 434, 239]}}, "conductivity_over_relaxation_time_1e18_per_ohm_m_s": {"300 K": [0.0095, 0.095, 0.91, 7.9], "600 K": [0.0071, 0.071, 0.7, 6.4], "900 K": [0.006, 0.059, 0.59, 5.6]}, "conductivity_over_relaxation_time_by_axis_1e18_per_ohm_m_s": {"a": {"300 K": [0.0066, 0.066, 0.59, 3.3], "600 K": [0.0034, 0.034, 0.33, 2.6], "900 K": [0.0025, 0.025, 0.25, 2.2]}, "b": {"300 K": [0.01, 0.1, 1.0, 9.9], "600 K": [0.0081, 0.081, 0.81, 7.3], "900 K": [0.0064, 0.064, 0.63, 5.8]}, "c": {"300 K": [0.012, 0.12, 1.1, 10], "600 K": [0.0098, 0.098, 0.98, 9.3], "900 K": [0.009, 0.089, 0.89, 8.7]}}, "undoped_seebeck_coefficient_microvolt_per_K": {"900 K": -724}, "undoped_seebeck_coefficient_with_scattering_by_density_of_states_microvolt_per_K": {"900 K": -829}, "undoped_seebeck_coefficient_by_axis_microvolt_per_K": {"a": {"900 K": -750}, "b": {"900 K": -480}, "c": {"900 K": -773}}, "undoped_conductivity_over_relaxation_time_1e18_per_ohm_m_s": {"900 K": 0.0013}, "undoped_conductivity_over_relaxation_time_by_axis_1e18_per_ohm_m_s": {"a": {"900 K": 0.00067}, "b": {"900 K": 0.0006}, "c": {"900 K": 0.0026}}, "undoped_carriers_of_each_sign_per_cm3": {"900 K": 2e+16}, "fermi_level_below_the_valence_band_top_eV": {"300 K": [-0.12, -0.06, 0.0, 0.08], "600 K": [-0.33, -0.21, -0.09, 0.05], "900 K": [-0.55, -0.37, -0.19, 0.0]}, "conductivity_mass_in_electron_masses": {"300 K": [3.0, 3.0, 3.1, 3.6], "600 K": [4.0, 4.0, 4.0, 4.4], "900 K": [4.7, 4.7, 4.8, 5.1]}, "seebeck_mass_in_electron_masses": {"300 K": [3.8, 3.8, 4.1, 5.0], "600 K": [4.2, 4.2, 4.2, 4.1], "900 K": [4.0, 4.0, 4.0, 4.0]}, "highest_power_factor_over_relaxation_time_1e10_W_per_m_K2_s": {"300 K": 13, "600 K": 21, "900 K": 28}, "doping_at_that_power_factor_per_cm3": {"300 K": 8e+20, "600 K": 1e+21, "900 K": 1e+21}, "seebeck_coefficient_at_that_power_factor_microvolt_per_K": {"300 K": 142, "600 K": 183, "900 K": 225}, "gap_of_these_bands_eV": 1.48}, "ground_state": {"method": "r²SCAN+rVV10", "program": "dft", "energy_above_hull_meV_per_atom": 0, "magnetic_order": "none"}, "notes_on_the_results": {"notes": ["The bands have a gap of 1.48 eV, against a gap of 1.49 eV without spin–orbit coupling.", "Within 0.3 eV of their top, the valence bands have maxima at the zone-boundary point k = (1, 0, 0) (one valley) and at a point near k = (0, 0.5, 0) (2 valleys, 0.29 eV lower). Here k is in the reciprocal axes of the conventional cell. Valleys with a barrier of under 15 meV between them count as one.", "At 900 K and light doping, the undoped crystal's own electrons and holes shrink the second set's values, which then hang on the gap.", "The undoped values hang on the gap, and the coefficient above all on the assumption that electrons and holes have the same relaxation time. At 900 K they hold only for a perfect crystal, since a real one's defects can outnumber so few carriers. At 900 K the coefficient can be tens of μV/K off, since the sums count no state over 18 kT from the Fermi level. At 300 and 600 K the gap is too wide for the sums to give them.", "The highest power factor is sought among the dopings of 10¹⁷ to 10²¹ per cm³ that give the coefficient the carriers' own sign, and leave the Fermi level within 0.5 eV of the gap. At 600 and 900 K it is still rising at one of those limits.", "The remaining notes are on the crystal's structure and ground state.", "The crystal's relaxation began in space group C222_1 with 8 atoms in the primitive cell, and ended within 0.03 Å of the higher symmetry of space group Cmcm."]}, "run_times": {"this_property": ["r²SCAN single point, 2 runs (8 atoms): 7 s (36 k-points) and 10 s (180 k-points) on 4 vCPUs.", "r²SCAN single point with band energies, 2 runs (8 atoms, 36 k-points): 6 s (bands at 8 k-points) and 24 s (bands at 70 k-points) on 4 vCPUs (AMD EPYC).", "r²SCAN+SOC single point with band energies, 3 runs (8 atoms, 36 k-points): from 13 s (bands at 39 k-points) to 35 s (bands at 163 k-points) on 16 vCPUs (AMD EPYC), summing to 68 s.", "BoltzTraP2, band interpolation and Boltzmann transport (8 atoms, 9 bands, 235 irreducible k-points): 3 s on 4 vCPUs (AMD EPYC).", "BoltzTraP2, band interpolation and search for valleys (8 atoms, 9 bands, 235 irreducible k-points): 2 s on 4 vCPUs (AMD EPYC).", "Together these used 22 vCPU-minutes."]}}